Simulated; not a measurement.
{"formula": "La5Pt4Au", "space_group": "Immm", "property": "optical response and colour of a metal", "method": {"name": "r²SCAN", "program": "dft", "known_error": "In our tests on 21 metals, its reflectance near 633 nm missed the measured one by 4 percentage points in the median, but by 19 to 28 in copper, TiN and AuAl₂, and in an earlier test by 38 in VN."}, "notes": ["The spectrum is that of independent particles, without local fields or spin–orbit coupling. The free electrons' damping isn't calculated, but taken as 0.1 eV. The transitions between bands are smeared by 0.1 eV, and their lifetimes, which would smooth peaks and dips, are left out.", "A reflectance is a flat surface's at normal incidence, and the colour is that of its mirror reflection in daylight. They and ε are means over polarisations. The film is free-standing and has that mean ε, and the sunlight is AM1.5G. The sphere is far smaller than the wavelength, and a value for a range is a mean over photon energy. The dip is the lowest clear local minimum from 390 to 750 nm, and its place is only rough.", "r²SCAN misplaces the f levels of La, so the transitions from or to them are unreliable.", "The lowest plasmon is taken as the first energy at which ε₁ rises through zero with an ε₂ under 2, or under 5 if that zero is sharp. The strongest peak of energy loss can lie far higher."], "values": {"unscreened_plasma_energy_of_free_electrons_eV": 4.55, "least_unscreened_plasma_energy_over_polarisations_eV": 4.34, "polarisation_of_plasmon_and_onset": "along b", "lowest_plasmon_eV": 2.53, "interband_onset_eV": null, "width_of_clear_window_above_plasmon_eV": 0.0, "reflectance_percent": {"450 nm": 21, "550 nm": 87, "633 nm": 78, "650 nm": 75}, "permittivity_at_633_nm": {"ε1": -23, "ε2": 20}, "dip_in_reflectance": {"wavelength_nm": 480, "reflectance_percent": 11}, "interband_ε2": {"0.5 eV": 9.0, "0.75 eV": 6.1, "1 eV": 14, "1.25 eV": 26, "1.5 eV": 36, "2 eV": 16, "3 eV": 7.7, "5 eV": 5.7}, "plasmonic_quality_−ε1/ε2_at_633_nm": 1.1, "colour_CIELAB": {"L*": 91, "a*": -15, "b*": 62, "C*": 64}, "sunlight_absorbed_by_an_opaque_piece_percent": 40, "daylight_through_a_10_nm_film_percent": 51, "width_of_hyperbolic_range_eV": 0.0, "absorption_of_a_small_sphere_in_water_um2_per_um3": {"400 to 700 nm": 24, "700 to 1350 nm": 4.1}, "mean_interband_ε2_from_800_to_2500_nm": 18}, "structure": {"cell": {"a": 4.261, "b": 6.05, "c": 21.445}, "sites": [["La", "2a", 0, 0, 0], ["La", "4i", 0, 0, 0.1975], ["La", "4i", 0, 0, 0.3919], ["Pt", "4j", 0.5, 0, 0.0985], ["Pt", "4j", 0.5, 0, 0.2971], ["Au", "2d", 0.5, 0, 0.5]], "relaxed_in": "r²SCAN", "starting_structure": "a calculated one from the Alexandria database"}, "ground_state": {"method": "r²SCAN", "program": "dft", "energy_above_hull_meV_per_atom": 31, "magnetic_order": "none"}, "notes_on_the_results": {"notes": ["The free electrons' plasma energy is 4.55 eV (4.4 along a, 4.9 along b and 4.3 along c). The plasmon is given for light polarised along b, where the crystal conducts best. That polarisation's ε₁ first rises through zero at 0.87 eV, but with an ε₂ of 13 that is too damped to count as a plasmon. The lowest zero that is sharp, or has little loss, is the plasmon at 2.53 eV. By axis, the lowest plasmons are: 2.54 eV (a zero at 0.90 eV is too damped) along a, 2.53 eV (a zero at 0.87 eV is too damped) along b and 2.54 eV (a zero at 0.89 eV is too damped) along c.", "Up to 8 eV, the mean ε₂ of the transitions between bands has local peaks of 39 at 1.6 eV, 15 at 3.9 eV and 4.5 at 7.4 eV. For light polarised along b, the ε₂ of the transitions between bands is already over 1 at 0.3 eV, the lowest energy that is looked at, so no onset is given. It is over 1 at the plasmon, so no clear window, in which it would stay under 1, opens there.", "Between 0.5 and 5 eV, a small sphere of it in water absorbs with its most prominent peak at 2.42 eV, where its cross-section for each volume is 194 μm² per μm³ and ε is −3.7 + 1.1i for the polarisation that absorbs most. The sphere's plasmon needs ε₁ near −3.5 and a small ε₂.", "From 1.59 eV to 1.67 eV, ε₁ is negative for one polarisation and positive for another. But to count as hyperbolic it has to be larger in size than ε₂ in both, and no such range is 0.05 eV wide. Within that stretch it comes nearest at 1.63 eV, where ε is 2.9 + 38i along a, −3.9 + 41i along b and 0.52 + 39i along c."]}, "run_times": {"this_property": ["r²SCAN single point with independent-particle optics (10 atoms, 240 k-points, 120-point k-mesh for the optics, 231 bands, k·p interpolation between the k-points): 4.2 min on 4 vCPUs (AMD EPYC)."]}}